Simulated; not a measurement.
{"formula": "VMnNiIr", "space_group": "Pmmm", "property": "magnetic moments under pressure", "method": {"name": "r²SCAN, from cells of slightly less and more volume with the shape and atoms relaxed, at 0 K", "program": "dft", "known_error": "In our tests of r²SCAN on three strongly magnetic metals, the net moment's fall with pressure was within 12% of the measured one in two of them, but three times too small in YFe₂, and in 29 crystals whose d ln m/d ln V was 1 or more, another meta-GGA found no magnetic order in half, and typically differed by a factor of two in the rest."}, "notes": ["r²SCAN can give V, Cr or Mn moments that are too large, or that the real metal lacks, and may then make it far too soft. In one test, on ten metals in which a third or more of the atoms were of those elements and had at least 1 μB, three bulk moduli were 24 to 43% below the measured ones, and the rest within 18%.", "The values leave out spin–orbit coupling.", "The remaining notes are on the crystal's structure and ground state.", "r²SCAN can give a metal moments that are too large, or that the real one lacks, and can choose the wrong order."], "values": {"log_moment_slope_with_log_volume": 1.66, "hydrostatic_bulk_modulus_GPa": 193}, "structure": {"cell": {"a": 3.674, "b": 3.653, "c": 3.806}, "sites": [["V", "1a", 0, 0, 0], ["Mn", "1d", 0.5, 0, 0.5], ["Ni", "1g", 0, 0.5, 0.5], ["Ir", "1f", 0.5, 0.5, 0]], "relaxed_in": "r²SCAN", "starting_structure": "a calculated one from the Alexandria database"}, "ground_state": {"method": "r²SCAN", "program": "dft", "energy_above_hull_meV_per_atom": 56, "magnetic_order": "ferrimagnetic"}, "notes_on_the_results": {"notes": ["With 2% less and more volume (steps of 0.02 in ln V), and the shape and atoms relaxed, in the same magnetic order, the pressure changes by +4.03 and −3.68 GPa, which is a bulk modulus of 193 GPa. Each 1% of volume changes a by 0.35%, b by 0.18% and c by 0.47%.", "The integral of the spin density's size, which is 1.41 μB per atom, changes by −3.41% when squeezed and by +3.23% when stretched, so d ln m/d ln V is 1.66. The net moment changes by −0.064 and +0.051 μB per formula unit."]}, "run_times": {"this_property": ["r²SCAN relaxation in a fixed cell, 6 runs (4 atoms, 4,056 k-points, spin-polarised, 1 step): 10 to 27 s each on 16 vCPUs, summing to 1.9 min."]}}